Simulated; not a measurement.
{"formula": "Li6O(PO4)Br", "space_group": "F-43m", "property": "phonon spectrum", "method": {"name": "harmonic phonons by finite displacements in r²SCAN", "program": "The DFT code for the forces and phonopy 4.13 for the interpolation, with our own scripts for the force constants and sums", "known_error": "In our tests of r²SCAN on insulators without moments, the highest optical frequency at Γ, without any longitudinal shift, was typically 1.3% from the measured one (91 crystals) and the entropy at 298 K 1.2% (62), with nine in ten within about 6 and 4%, but one soft polar mode was 30% too low."}, "notes": ["The force constants are from frozen waves at 8 distinct wavevectors, on a superlattice that is at least 23 Å across.", "The LO–TO splitting is from Born charges and ε∞ found by perturbation theory with r²SCAN.", "The optical frequencies at Γ are without the shift of the longitudinal modes.", "The sums over the modes are given whether or not the crystal survives to each temperature, and leave out anharmonicity and thermal expansion.", "An instability between the calculated wavevectors could be missed, as could a weak one to a uniform strain.", "The Debye temperature is that of a Debye spectrum with the same mean frequency, and can lie far from the usual one, which rests on the sound waves.", "The dispersion's lines are in the reciprocal axes of the conventional cell, and run from Γ up to the wave that doubles the primitive cell. At ζ = 0 the longitudinal modes have their shift for that direction.", "The remaining notes are on the crystal's structure and ground state.", "The gap in r²SCAN is typically 20 to 30% too narrow, by our tests."], "values": {"has_imaginary_modes": false, "highest_frequency_cm-1": 1087, "optical_frequencies_at_gamma_cm-1": [89, 89, 89, 109, 109, 109, 226, 226, 226, 228, 228, 228, 363, 363, 363, 367, 367, 467, 467, 467, 489, 489, 489, 498, 498, 506, 506, 506, 597, 624, 624, 624, 932, 1033, 1033, 1033], "highest_longitudinal_frequency_at_gamma_cm-1": 1084, "frequencies_at_zone_boundary_cm-1": {"X": [83, 83, 93, 120, 136, 136, 175, 175, 194, 194, 214, 245, 260, 260, 265, 352, 352, 364, 395, 424, 440, 440, 446, 501, 501, 503, 509, 515, 515, 519, 532, 607, 607, 616, 638, 937, 1032, 1032, 1076], "L": [87, 87, 100, 100, 100, 110, 155, 155, 206, 206, 210, 218, 263, 263, 267, 344, 344, 404, 404, 419, 430, 430, 466, 477, 477, 501, 501, 505, 524, 524, 553, 579, 614, 614, 656, 935, 1033, 1033, 1087]}, "dispersion_cm-1": {"(ζ, 0, 0)": {"ζ = 0": [0, 0, 0, 89, 89, 89, 109, 109, 127, 226, 226, 226, 228, 228, 262, 363, 363, 367, 367, 385, 467, 467, 467, 489, 489, 489, 498, 498, 506, 506, 597, 614, 624, 624, 639, 932, 1033, 1033, 1084], "ζ = 1/2": [65, 65, 97, 105, 114, 114, 134, 134, 144, 210, 210, 236, 251, 251, 277, 357, 357, 364, 377, 427, 449, 454, 454, 471, 496, 496, 505, 505, 509, 509, 572, 616, 616, 618, 643, 934, 1032, 1032, 1081], "ζ = 1": [83, 83, 93, 120, 136, 136, 175, 175, 194, 194, 214, 245, 260, 260, 265, 352, 352, 364, 395, 424, 440, 440, 446, 501, 501, 503, 509, 515, 515, 519, 532, 607, 607, 616, 638, 937, 1032, 1032, 1076]}, "(ζ, ζ, 0)": {"ζ = 0": [0, 0, 0, 89, 89, 89, 109, 109, 127, 226, 226, 226, 228, 228, 262, 363, 363, 367, 367, 385, 467, 467, 467, 489, 489, 489, 498, 498, 506, 506, 597, 614, 624, 624, 639, 932, 1033, 1033, 1084], "ζ = 1/2": [82, 84, 97, 100, 123, 141, 144, 149, 177, 208, 212, 234, 249, 262, 274, 336, 355, 373, 407, 430, 435, 440, 456, 474, 484, 499, 499, 514, 522, 524, 559, 587, 610, 614, 653, 935, 1033, 1037, 1080], "ζ = 1": [83, 83, 93, 120, 136, 136, 175, 175, 194, 194, 214, 245, 260, 260, 265, 352, 352, 364, 395, 424, 440, 440, 446, 501, 501, 503, 509, 515, 515, 519, 532, 607, 607, 616, 638, 937, 1032, 1032, 1076]}, "(ζ, ζ, ζ)": {"ζ = 0": [0, 0, 0, 89, 89, 89, 109, 109, 127, 226, 226, 226, 228, 228, 262, 363, 363, 367, 367, 385, 467, 467, 467, 489, 489, 489, 498, 498, 506, 506, 597, 614, 624, 624, 639, 932, 1033, 1033, 1084], "ζ = 1/4": [57, 57, 91, 99, 106, 106, 123, 123, 149, 215, 215, 222, 250, 250, 275, 347, 347, 388, 388, 399, 450, 450, 467, 483, 483, 493, 501, 501, 514, 514, 574, 599, 620, 620, 651, 933, 1033, 1033, 1085], "ζ = 1/2": [87, 87, 100, 100, 100, 110, 155, 155, 206, 206, 210, 218, 263, 263, 267, 344, 344, 404, 404, 419, 430, 430, 466, 477, 477, 501, 501, 505, 524, 524, 553, 579, 614, 614, 656, 935, 1033, 1033, 1087]}}, "density_of_states": {"bin_width_cm-1": 100, "percent_of_modes": [8, 15, 15, 9, 19, 16, 8, 0, 0, 3, 8]}, "mean_frequency_cm-1": 420, "mean_frequency_by_element_cm-1": {"Li": 382, "P": 641, "O": 487, "Br": 94}, "debye_temperature_of_the_mean_frequency_K": 806, "widest_gap_cm-1": 276, "branch_groups": [{"branches": 15, "range_cm-1": [0, 278], "kinetic_energy_percent": {"Li": 39, "O": 35, "Br": 20}}, {"branches": 19, "range_cm-1": [336, 624], "kinetic_energy_percent": {"Li": 62, "O": 35}}, {"branches": 1, "range_cm-1": [638, 656], "kinetic_energy_percent": {"O": 58, "Li": 35}}, {"branches": 1, "range_cm-1": [932, 937], "kinetic_energy_percent": {"O": 98}}, {"branches": 2, "range_cm-1": [1032, 1038], "kinetic_energy_percent": {"O": 55, "P": 45}}, {"branches": 1, "range_cm-1": [1074, 1087], "kinetic_energy_percent": {"O": 55, "P": 43}}], "zero_point_energy_meV_per_atom": 78.1, "vibrational_free_energy_meV_per_atom": {"50 K": 78, "100 K": 77, "200 K": 69, "298 K": 54, "600 K": -25, "1000 K": -183}, "vibrational_entropy_J_per_K_mol_atoms": {"50 K": 1.1, "100 K": 4.3, "200 K": 11.2, "298 K": 17.5, "600 K": 31.7, "1000 K": 43.6}, "isochoric_heat_capacity_J_per_K_mol_atoms": {"50 K": 2.6, "100 K": 6.8, "200 K": 13.6, "298 K": 17.7, "600 K": 22.4, "1000 K": 23.9}, "isochoric_specific_heat_at_298_K_J_per_g_K": 0.989, "mean_on_site_force_constant_N_per_m": {"Li": 71, "P": 1030, "O": 299, "Br": 47}, "rms_displacement_along_one_axis_at_298_K_Å": {"Li": 0.146, "P": 0.073, "O": 0.088, "Br": 0.111}, "rms_displacement_along_one_axis_at_0_K_Å": {"Li": 0.093, "P": 0.041, "O": 0.057, "Br": 0.049}}, "structure": {"cell": {"a": 8.271}, "sites": [["Li", "24f", 0.2329, 0, 0], ["P", "4c", 0.25, 0.25, 0.25], ["O", "4a", 0, 0, 0], ["O", "16e", 0.3579, 0.3579, 0.3579], ["Br", "4d", 0.75, 0.75, 0.75]], "relaxed_in": "r²SCAN", "starting_structure": "a calculated one from the Materials Project"}, "ground_state": {"method": "r²SCAN", "program": "dft", "energy_above_hull_meV_per_atom": 0, "magnetic_order": "none"}, "notes_on_the_results": {"notes": ["The zone's boundary is listed only where a wave doubles the cell. The softest mode there has 92% of its kinetic energy on Br, and moves the atoms mostly across the wavevector. Br moves furthest."]}, "run_times": {"this_property": ["r²SCAN single point, 23 runs: from 8 s (13 atoms, 4×4×4 k-mesh) to 19 s (26 atoms, 32 k-points) on 4 vCPUs (AMD EPYC), summing to 5.8 min.", "r²SCAN single point, 57 runs (52 atoms, 16 k-points): 9 to 14 s each on 16 vCPUs (AMD EPYC), summing to 11 min.", "r²SCAN DFPT permittivity and Born charges with their ground state (13 atoms, 4×4×4 k-mesh, further k-points of its own for the field's response): 11 s on 4 vCPUs (AMD EPYC).", "phonopy, phonon spectrum and thermal properties from given force constants (13 atoms): 6 s on 4 vCPUs (Intel Xeon).", "phonopy, phonon density of states from given force constants (13 atoms): 4 s on 4 vCPUs (Intel Xeon).", "phonopy, phonon dispersion from given force constants (13 atoms): 2 s on 4 vCPUs (Intel Xeon).", "Together these used 3.4 vCPU-hours."]}}